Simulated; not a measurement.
{"step": "MoO(C2H4)F3* → MoOF3* + C2H4*", "face": "Mo(110)", "about": "Part of a network of reactions for the thermal atomic layer deposition of Mo on itself. The slab was cut from the crystal at rev-vdW-DF2's lattice (a = 3.149 Å), and is 6.7 Å thick, with its lowest 50% of atoms held. In rev-vdW-DF2's tests of this slab with Cl, CO and an adatom, a finer k-mesh than the energies' moved an energy of adsorption by up to 0.03 eV (1.5%), a wider cell (where the site was the same) by 0.02 eV (0.8%), and more held layers by 0.02 eV (0.9%), where the percentages are of those energies' mean size. ", "method": "Plane-wave PAW DFT in our DFT code. rev-vdW-DF2 made the structures and vibrations, from starts that learned potentials proposed, and r²SCAN+rVV10, optB88-vdW and RPBE are single points on those structures. optB88-vdW is close kin to rev-vdW-DF2, so their agreement shows little, and RPBE has no dispersion, so it binds large fragments too weakly. A star marks what is adsorbed. Each fragment is alone in its cell on a clean face, where a film that grows is crowded and rough. Energies are electronic, with no zero-point energy unless they say so. The slab is Mo64, with its lowest 32 atoms held, in a cell of 1.12 nm² by 25 Å, with a dipole correction. Its k-mesh is 2×2 shifted for structures and 3×3 for energies, which are extrapolated from a Gaussian smearing of 0.2 eV. Each energy had a search for lower electronic states. rev-vdW-DF2's also tested for a magnet, and the other methods have spin only where it found one. Wavenumbers are with the slab held still, so by the reduced mass the stretch of a bond to one of its atoms is too low, by up to about half where that atom is much the lighter. Reactants and products are each at their lowest found, and apart, from runs that aren't among those timed here. Atoms count as bonded within 1.22 times the sum of their covalent radii plus 0.1 Å, and hollows of different stacking aren't told apart.", "search": "The learned potential PET-MAD began 32 scans, and refined the lowest, which it also tried at 24 other places. Another learned potential climbed from 32 copies of the lowest tops. DFT tried 2 of the lowest paths, and a lower one may exist. Moves between sites and conformers are taken to be faster than the step. One calculator jumped between all these structures, which is the likely cause of any warning on its trajectory's energy.", "known_errors": ["Against 15 barriers of small molecules on Ru, Rh, Ir and NiAl, derived from measurements (three are those of functionals that match molecular beams, one of them RPBE), the mean absolute error was 0.41 eV (46% of the mean size) in rev-vdW-DF2, 0.50 (55%) in r²SCAN+rVV10, 0.35 (39%) in optB88-vdW and 0.16 (18%) in RPBE. On average rev-vdW-DF2 put the 7 from the gas 0.56 eV (77%) too low, the 5 splittings on the surface 0.29 eV (31%) too low and the 3 recombinations 0.28 eV (22%) too high. In rev-vdW-DF2, 29 differences between them of over 0.2 eV (0.87 on average) were 58% off, and 86% had the right sign. So rev-vdW-DF2 missed our pass mark (0.2 eV and 25%, with differences under 50% off and 85% right in sign). RPBE met it. Trends between faces are barely tested. No measured case had a halogen, a precursor or a large ligand, or was on Mo or a silicide.", "In all 26 whole reactions that were checked against tabulated enthalpies (of metal halides, carbonyls and RuO₄), all four methods put the way from the gaseous precursor to the film too far uphill, by a mean 1.6 to 1.9 eV a molecule (47% to 57% of the mean size). Their spread doesn't show this error, and how it's shared among the steps is unknown.", "A random 162 steps were searched again on PET-MAD alone, about three times as hard and from another seed. In rev-vdW-DF2 its top was over 0.1 eV lower (about 14% of a typical barrier) in 24, and that much higher in 11. Only 10 of the lower ones were converged saddles that lead to the products, and those were at most 0.5 eV lower.", "As a test of the program alone, VASP made r²SCAN+rVV10 single points on the same structures for 1099 steps of smaller fragments without spin. Its barriers differed from our DFT code's by a mean 0.004 eV (0.6% of their mean size), and by at most 0.03."], "outcome": "The top is a saddle that was converged on DFT's forces, with a negative curvature along its mode. DFT relaxations from its two sides gave the structures before and after it. Those could stop at 0.05 eV/Å, so either may be a shelf and no true minimum.", "top_above_the_reactants_eV": {"rev-vdW-DF2": 0.21, "r²SCAN+rVV10": 0.19, "optB88-vdW": 0.21, "RPBE": 0.26, "range": "0.07 eV, 32% of their mean size (0.02 eV without RPBE)"}, "reaction_energy_eV": {"rev-vdW-DF2": -0.49, "r²SCAN+rVV10": -0.45, "optB88-vdW": -0.51, "RPBE": -0.77, "range": "0.32 eV, 58% of their mean size (0.06 eV without RPBE)", "signs": "agree"}, "rates": {"about": "By transition-state theory, at kT/h over the highest in free energy of the top and the two sides, with no tunnelling, diffusion or count of equivalent paths. Where two fragments meet, a constant is per site, and is to be multiplied by both coverages. The adsorbate's atoms vibrate harmonically on a rigid slab, with imaginary modes and those under 50 cm⁻¹ raised to that, which understates the entropy of what is loosely bound.", "°C": [200, 300, 400], "forward": {"rev-vdW-DF2_zero_point_change_to_the_top_eV": -0.03, "rev-vdW-DF2_prefactor_over_the_top_at_300_°C_per_s": "2.8e+12", "log10_rate_constant_per_s": {"rev-vdW-DF2": [10.6, 10.9, 11.2], "r²SCAN+rVV10": [10.7, 11.0, 11.3], "optB88-vdW": [10.5, 10.9, 11.1], "RPBE": [10.0, 10.5, 10.8], "range": [0.7, 0.5, 0.5], "range_without_RPBE": [0.2, 0.1, 0.2]}}, "backward": {"rev-vdW-DF2_zero_point_change_to_the_top_eV": -0.02, "rev-vdW-DF2_prefactor_over_the_top_at_300_°C_per_s": "1.6e+12", "log10_rate_constant_per_s": {"rev-vdW-DF2": [5.0, 6.2, 7.1], "r²SCAN+rVV10": [5.5, 6.7, 7.5], "optB88-vdW": [4.6, 6.0, 6.9], "RPBE": [1.4, 3.3, 4.6], "range": [4.1, 3.4, 2.9], "range_without_RPBE": [0.9, 0.7, 0.6]}}}, "in_rev-vdW-DF2": {"apart": {"MoO(C2H4)F3*": "Mo to 4 Mo; C to 3 Mo; H to 1 Mo (×2); C to 1 Mo; F to 1 Mo (×2); O to 3 Mo", "MoOF3*": "Mo to 4 Mo; F to 1 Mo (×2); O to 1 Mo", "C2H4*": "C to 2 Mo; H to 1 Mo (×2); C to 3 Mo"}, "along_the_path": {"before": {"eV_against_the_top_on_the_structures_mesh": -0.18, "parting_Mo1–C5_Å": 2.29, "bonded": "Mo to 4 Mo; C to 3 Mo; H to 1 Mo (×2); C to 1 Mo; F to 1 Mo (×2); O to 3 Mo"}, "top": {"eV_against_the_top_on_the_structures_mesh": 0.0, "parting_Mo1–C5_Å": 2.54, "bonded": "Mo to 4 Mo; C to 3 Mo; H to 1 Mo (×2); C to 2 Mo; F to 1 Mo (×2); O to 3 Mo"}, "after": {"eV_against_the_top_on_the_structures_mesh": -0.12, "parting_Mo1–C5_Å": 3.03, "bonded": "Mo to 4 Mo; C to 3 Mo; H to 1 Mo (×2); C to 2 Mo; F to 1 Mo (×2); O to 3 Mo"}}, "at_the_top": {"bonds_to_the_slab_Å": {"Mo1–Mo(s)": [2.58, 2.73, 2.77, 3.22], "C2–Mo(s)": [2.33, 2.41, 2.43], "H3–Mo(s)": [2.02], "C5–Mo(s)": [2.2, 2.65], "H7–Mo(s)": [2.12], "F9–Mo(s)": [2.22], "F10–Mo(s)": [2.1], "O11–Mo(s)": [2.04, 2.15, 2.26]}, "own_bonds_Å": {"C2–H3": 1.16, "Mo1–C5": 2.54, "C2–C5": 1.5, "C5–H7": 1.15, "Mo1–F8": 1.92, "Mo1–F9": 2.06, "Mo1–F10": 2.12, "Mo1–O11": 2.01}, "bader_charge_e": -2.26, "bader_charges_e": {"Mo1": 1.55, "C2": -0.45, "C5": -0.36, "F8": -0.62, "F9": -0.68, "F10": -0.7, "O11": -1.1}, "work_function_eV": {"clean": 4.84, "with_it": 5.17}, "d_band_centre_of_the_bonded_atoms_when_clean_eV": -0.21, "largest_move_of_a_slab_atom_Å": 0.19, "wavenumbers_cm-1": "60i 95 104 131 151 184 200 211 237 246 274 282 315 363 396 417 452 477 517 575 648 714 832 964 1014 1051 1119 1375 1417 2309 2466 2885 2937", "structure_Å": "Mo1 0.00 0.00 2.07; C2 1.21 3.29 1.75; H3 2.07 4.04 1.94; H4 0.41 3.65 2.42; C5 1.69 1.90 2.06; H6 1.44 1.54 3.07; H7 2.83 1.81 2.08; F8 -0.03 0.36 3.96; F9 1.85 -0.88 2.31; F10 -1.76 1.18 2.24; O11 -0.13 -1.86 1.34; Mo(s) -1.38 -1.03 -0.05; Mo(s) -2.13 1.52 0.19; Mo(s) 1.62 -1.12 0.12; Mo(s) 0.68 1.55 0.13; Mo(s) -0.28 4.10 0.04; Mo(s) 2.47 4.11 -0.04; Mo(s) 3.40 1.48 0.07; Mo(s) -0.24 -3.61 0.07"}}, "run_times": ["a search for a fragment's poses with the learned potential PET-MAD (75 atoms): 729 s on 16 vCPUs (AMD EPYC).", "a search for a step's saddles with the learned potential PET-MAD (75 atoms): 1,240 s on 16 vCPUs (Intel Xeon).", "rev-vdW-DF2 search for a saddle and its ends in our DFT code, with the learned potential PET-MAD choosing the steps (75 atoms): 652 s on 16 vCPUs (AMD EPYC).", "rev-vdW-DF2 relaxation of a slab in our DFT code (64 atoms): 29 s on 16 vCPUs (AMD EPYC).", "rev-vdW-DF2 single point on a slab in our DFT code, with a search for lower electronic states, 3 runs (64 to 75 atoms): 20 to 359 s each on 16 vCPUs (AMD EPYC, Intel Xeon).", "r²SCAN+rVV10 single point on a slab in our DFT code, with a search for lower electronic states, 2 runs (64 to 75 atoms): 166 to 219 s each on 16 vCPUs (AMD EPYC, Intel Xeon).", "optB88-vdW single point on a slab in our DFT code, with a search for lower electronic states, 2 runs (64 to 75 atoms): 41 to 60 s each on 16 vCPUs (AMD EPYC).", "RPBE single point on a slab in our DFT code, with a search for lower electronic states, 2 runs (64 to 75 atoms): 45 to 80 s each on 16 vCPUs (AMD EPYC, Intel Xeon).", "searches for saddles and their ends with a learned potential, and not DFT (75 atoms): 26 s on one shared H100.", "rev-vdW-DF2 force constants of an adsorbate by finite differences in our DFT code, 2 runs (75 atoms): 441 to 1,368 s each on 16 vCPUs (AMD EPYC, Intel Xeon)."]}